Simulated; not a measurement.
{"material": "Au(001) on LaAlO₃(10−14) (rhombohedral perovskite structure)", "family": "metal films on oxides and halides", "design": {"metal": "Au(001)", "substrate": "LaAlO3(10-14)"}, "interface": "Au(001) on LaAlO₃(10−14) (rhombohedral perovskite structure)", "metal_structure": "fcc", "model": "A clean film on a clean face, at 0 K. It is strained to a common cell with at least six of its atoms to a layer, and never to a smaller one or a multiple of that, even where the two lattices match, so it usually meets the face at many different sites. The work of adhesion is the work to part them, or twice the metal's surface energy if that is less. The contact angle follows from it by the Young–Dupré equation.", "method": "r²SCAN+rVV10 with PAW at 450 eV, in the DFT code. The learned potential PET-MAD searched for the face's reconstruction and the film's placing, and DFT relaxed the lowest that it found, with the ceramic's lower half held and the film's outer layers rigid. There is no dipole correction. Each material's crystal and surface energy, and an insulator's band edges, were calculated once beforehand, and aren't among this design's timed runs.", "check_against_measurements": {"summary": "The work of adhesion was compared with published wetting, mostly read at second hand (Harding 1970, Ogino 1973, Li 1992, Gladkikh 2015, and others). Nearly all is of liquid drops, whose works were divided by 0.78, the median ratio of the liquids' measured tensions to the calculated surface energies. On 46 pairs, changes were 0.73 J/m² off, against 0.84 for predicting none, but changes of substrate alone were no better than predicting none, and Fe, Co and Ni on silica came out about 1 J/m² too low. So the least change is supported only for a change of metal. A single contact angle, fitted to all pairs, does better, at 0.60. Pairs that reacted in the laboratory were left out, though some are allowed here, such as Ti on MgO. The angle was not scored, and the height and the barrier are unchecked. Three pairs that were found later, on Y₂O₃ and BaTiO₃, were missed by 0.4 to 0.6 J/m², and leave those figures nearly as they are. Only 16 of the listed crystals were compared, so the rest are unchecked, as are films of Sb, Bi and compounds.", "properties": {"work of adhesion": {"bar": "missed, with an error in a change of 0.73 J/m² where at most 0.45 was allowed, and 73% of signs right where 80% were needed", "least_change_taken_as_resolved": "0.8 J/m²"}}, "failed": {"a work of adhesion's change between two substrates": "an error in a change of 0.68 J/m², against a bar of 0.45 and 0.60 for predicting no change"}}, "known_limit": "The work to part is the strained film's, while the metal's surface energy is the unstrained one. The contact angle, the cap on the work of adhesion and any interface energy therefore mix the two, and may be biased where the strain changes the film's area by over 5%, as it does in this cell. The size of that bias wasn't calculated.", "work_of_adhesion_J_per_m2": 0.94, "work_to_part_J_per_m2": 0.94, "work_to_part_before_sides_relax_J_per_m2": 1.02, "work_to_part_by_PET_MAD_J_per_m2": 0.5, "given_back_as_sides_relax_J_per_m2": {"film": 0.03, "ceramic": 0.06}, "contact_angle_degrees": 109, "metal_surface_energy_J_per_m2": 1.39, "ceramic_surface_energy_mean_of_both_faces_J_per_m2": 1.85, "first_layer_above_highest_ceramic_atom_angstrom": 2.01, "first_layer_to_nearest_ceramic_atom": {"Au–O": {"least_angstrom": 2.26, "mean_angstrom": 2.72, "film_atoms": 9, "film_atoms_near_the_least": 4, "near_means_within_angstrom": 0.35}, "Au–La": {"least_angstrom": 3.34, "mean_angstrom": 3.52, "film_atoms": 9, "film_atoms_near_the_least": 7, "near_means_within_angstrom": 0.35}, "Au–Al": {"least_angstrom": 3.47, "mean_angstrom": 3.64, "film_atoms": 9, "film_atoms_near_the_least": 7, "near_means_within_angstrom": 0.35}}, "in_the_top_angstrom_of_a_cell_of_the_bare_face": "4 O and 2 La", "area_angstrom2": 81.0, "film_principal_strains": [0.0654, 0.0047], "angle_as_laid_between_film_shortest_in_plane_bond_and_face_shortest_repeat_degrees": 35.2, "k_mesh": [3, 3, 1], "electron_barrier_with_HSE06_edges_eV": 1.91, "ceramic_HSE06_gap_on_its_mesh_eV": 5.29, "barrier_range_over_the_middle_atoms_eV": 0.25, "barrier_definition": "The bulk's HSE06 conduction edge, lined up on the electrostatic potential at the slab's middle atoms, less the slab's r²SCAN+rVV10 Fermi level. The range is the span of those atoms' line-ups. That span is between single sites of a thin, relaxed slab, and isn't the mean's error. In 173 test designs the innermost atoms alone moved the mean by at most about 0.25 eV.", "bulk_HSE06_and_r2SCAN_edges_seconds_on_16_CPUs": 36, "crystals": ["LaAlO₃ is indexed in R-3c, with a = 5.353 Å, c = 13.077 Å, as DFT relaxed it. It started from the Crystallography Open Database's entry 1521190, which PET-MAD relaxed first."], "structure_relaxed_by_PET_MAD": {"cell_angstrom": [[-9.266, 0.0, 0.0], [-3.081, -8.739, 0.0], [0.0, 0.0, 29.167]], "elements": ["O", "O", "O", "O", "La", "La", "Al", "Al", "Al", "Al", "La", "La", "O", "O", "O", "O", "O", "O", "O", "O", "O", "O", "O", "O", "La", "La", "La", "La", "Al", "Al", "Al", "Al", "O", "O", "O", "O", "O", "O", "O", "O", "O", "O", "O", "O", "La", "La", "La", "La", "Al", "Al", "Al", "Al", "O", "O", "O", "O", "O", "O", "O", "O", "O", "O", "O", "O", "La", "La", "Al", "Al", "La", "La", "Al", "Al", "O", "O", "O", "O", "O", "O", "O", "O", "Au", "Au", "Au", "Au", "Au", "Au", "Au", "Au", "Au", "Au", "Au", "Au", "Au", "Au", "Au", "Au", "Au", "Au", "Au", "Au", "Au", "Au", "Au", "Au", "Au", "Au", "Au", "Au", "Au", "Au", "Au", "Au", "Au", "Au", "Au", "Au"], "positions_angstrom": [[-8.274, -7.912, 5.5], [-2.1, -3.542, 5.5], [-7.125, -2.988, 5.5], [-4.033, -7.357, 5.5], [-6.18, -1.087, 6.442], [-3.088, -5.456, 6.442], [-6.291, -4.184, 6.59], [-3.198, -8.553, 6.59], [-2.95, -2.358, 6.59], [-9.124, -6.727, 6.59], [-6.166, -7.653, 6.442], [-9.259, -3.283, 6.442], [-10.776, -7.679, 6.476], [-4.602, -3.309, 6.476], [-1.564, -1.055, 6.476], [-7.738, -5.425, 6.476], [-3.945, -1.035, 7.612], [-10.119, -5.405, 7.612], [-5.375, -5.561, 7.612], [-8.467, -1.192, 7.612], [-8.512, -7.495, 8.087], [-2.338, -3.126, 8.087], [-6.812, -3.35, 8.087], [-3.719, -7.72, 8.087], [-1.53, -1.082, 9.212], [-7.704, -5.452, 9.212], [-4.616, -3.268, 9.212], [-10.79, -7.638, 9.212], [-7.697, -8.734, 9.183], [-10.79, -4.365, 9.183], [-7.71, -2.17, 9.183], [-4.617, -6.54, 9.183], [-6.096, -7.725, 9.175], [-9.189, -3.355, 9.175], [-6.226, -0.996, 9.175], [-3.133, -5.365, 9.175], [-5.511, -5.448, 10.459], [-8.604, -1.079, 10.459], [-3.884, -1.201, 10.459], [-10.058, -5.57, 10.459], [-8.339, -7.633, 10.608], [-2.165, -3.263, 10.608], [-6.884, -3.141, 10.608], [-3.792, -7.511, 10.608], [-6.155, -1.069, 11.839], [-3.065, -5.444, 11.839], [-6.147, -7.628, 11.834], [-9.24, -3.261, 11.828], [-6.145, -4.353, 11.887], [-12.314, -8.72, 11.885], [-3.069, -2.166, 11.887], [-9.25, -6.543, 11.886], [-10.717, -7.722, 11.879], [-4.542, -3.349, 11.894], [-1.58, -0.98, 11.901], [-7.756, -5.362, 11.904], [-3.966, -0.987, 12.998], [-10.15, -5.375, 12.992], [-5.339, -5.597, 12.997], [-8.432, -1.216, 12.992], [-6.793, -3.334, 13.458], [-3.693, -7.699, 13.486], [-8.514, -7.496, 13.48], [-2.325, -3.115, 13.462], [-1.509, -1.045, 14.608], [-7.695, -5.427, 14.602], [-4.527, -0.1, 14.465], [-10.696, -4.466, 14.439], [-4.59, -3.257, 14.656], [-10.763, -7.631, 14.716], [-7.78, -2.053, 14.439], [-4.685, -6.408, 14.472], [-6.111, -7.663, 14.539], [-9.196, -3.307, 14.49], [-6.177, -1.035, 14.54], [-3.087, -5.378, 14.544], [-5.555, -5.22, 15.562], [-8.63, -0.932, 15.592], [-3.679, -1.295, 15.56], [-9.867, -5.614, 15.585], [-9.314, -1.794, 17.643], [-12.276, -1.907, 17.636], [-12.334, -4.75, 17.733], [-12.511, -7.543, 17.667], [-15.464, -1.789, 17.733], [-15.575, -4.627, 17.638], [-15.465, -7.62, 17.723], [-9.266, -4.73, 17.649], [-18.41, -7.725, 17.696], [-7.778, -0.327, 19.615], [-10.827, -0.347, 19.642], [-10.799, -3.229, 19.594], [-10.791, -6.208, 19.625], [-13.864, -0.386, 19.659], [-13.91, -3.267, 19.63], [-13.958, -6.138, 19.653], [-17.037, -3.286, 19.592], [-17.005, -6.168, 19.65], [-9.283, -1.801, 21.617], [-12.372, -1.801, 21.617], [-12.369, -4.714, 21.617], [-12.367, -7.627, 21.617], [-15.461, -1.801, 21.617], [-15.458, -4.714, 21.617], [-15.456, -7.627, 21.617], [-9.28, -4.714, 21.617], [-18.544, -7.627, 21.617], [-7.74, -0.344, 23.667], [-10.828, -0.344, 23.667], [-10.826, -3.257, 23.667], [-10.824, -6.17, 23.667], [-13.917, -0.344, 23.667], [-13.915, -3.257, 23.667], [-13.912, -6.17, 23.667], [-17.004, -3.257, 23.667], [-17.001, -6.17, 23.667]]}, "structure_relaxed_by_DFT": {"cell_angstrom": [[-9.266, 0.0, 0.0], [-3.081, -8.739, 0.0], [0.0, 0.0, 29.167]], "elements": ["O", "O", "O", "O", "La", "La", "Al", "Al", "Al", "Al", "La", "La", "O", "O", "O", "O", "O", "O", "O", "O", "O", "O", "O", "O", "La", "La", "La", "La", "Al", "Al", "Al", "Al", "O", "O", "O", "O", "O", "O", "O", "O", "O", "O", "O", "O", "La", "La", "La", "La", "Al", "Al", "Al", "Al", "O", "O", "O", "O", "O", "O", "O", "O", "O", "O", "O", "O", "La", "La", "Al", "Al", "La", "La", "Al", "Al", "O", "O", "O", "O", "O", "O", "O", "O", "Au", "Au", "Au", "Au", "Au", "Au", "Au", "Au", "Au", "Au", "Au", "Au", "Au", "Au", "Au", "Au", "Au", "Au", "Au", "Au", "Au", "Au", "Au", "Au", "Au", "Au", "Au", "Au", "Au", "Au", "Au", "Au", "Au", "Au", "Au", "Au"], "positions_angstrom": [[-8.274, -7.912, 5.5], [-2.1, -3.542, 5.5], [-7.125, -2.988, 5.5], [-4.033, -7.357, 5.5], [-6.18, -1.087, 6.442], [-3.088, -5.456, 6.442], [-6.291, -4.184, 6.59], [-3.198, -8.553, 6.59], [-2.95, -2.358, 6.59], [-9.124, -6.727, 6.59], [-6.166, -7.653, 6.442], [-9.259, -3.283, 6.442], [-10.776, -7.679, 6.476], [-4.602, -3.309, 6.476], [-1.564, -1.055, 6.476], [-7.738, -5.425, 6.476], [-3.945, -1.035, 7.612], [-10.119, -5.405, 7.612], [-5.375, -5.561, 7.612], [-8.467, -1.192, 7.612], [-8.512, -7.495, 8.087], [-2.338, -3.126, 8.087], [-6.812, -3.35, 8.087], [-3.719, -7.72, 8.087], [-1.53, -1.082, 9.212], [-7.704, -5.452, 9.212], [-4.616, -3.268, 9.212], [-10.79, -7.638, 9.212], [-7.697, -8.734, 9.183], [-10.79, -4.365, 9.183], [-7.71, -2.17, 9.183], [-4.617, -6.54, 9.183], [-6.096, -7.725, 9.175], [-9.189, -3.355, 9.175], [-6.226, -0.996, 9.175], [-3.133, -5.365, 9.175], [-5.511, -5.448, 10.459], [-8.604, -1.079, 10.459], [-3.884, -1.201, 10.459], [-10.058, -5.57, 10.459], [-8.339, -7.633, 10.608], [-2.165, -3.263, 10.608], [-6.884, -3.141, 10.608], [-3.792, -7.511, 10.608], [-6.155, -1.069, 11.846], [-3.063, -5.448, 11.847], [-6.147, -7.63, 11.844], [-9.239, -3.262, 11.837], [-6.146, -4.357, 11.886], [-12.316, -8.721, 11.883], [-3.066, -2.162, 11.885], [-9.246, -6.54, 11.884], [-10.718, -7.718, 11.884], [-4.543, -3.346, 11.897], [-1.58, -0.979, 11.892], [-7.754, -5.363, 11.894], [-3.961, -0.975, 12.991], [-10.142, -5.362, 12.983], [-5.333, -5.602, 12.994], [-8.427, -1.221, 12.982], [-6.804, -3.343, 13.454], [-3.701, -7.702, 13.477], [-8.508, -7.495, 13.472], [-2.32, -3.112, 13.454], [-1.511, -1.042, 14.609], [-7.694, -5.443, 14.607], [-4.527, -0.105, 14.468], [-10.691, -4.467, 14.433], [-4.592, -3.258, 14.624], [-10.767, -7.632, 14.694], [-7.784, -2.051, 14.434], [-4.682, -6.406, 14.478], [-6.115, -7.659, 14.539], [-9.202, -3.298, 14.496], [-6.176, -1.041, 14.515], [-3.083, -5.378, 14.518], [-5.546, -5.212, 15.547], [-8.627, -0.916, 15.567], [-3.684, -1.306, 15.542], [-9.868, -5.622, 15.564], [-9.319, -1.801, 17.579], [-12.228, -1.954, 17.579], [-12.301, -4.764, 17.598], [-12.572, -7.536, 17.532], [-15.502, -1.771, 17.592], [-15.592, -4.581, 17.578], [-15.462, -7.624, 17.595], [-9.243, -4.712, 17.581], [-18.342, -7.726, 17.574], [-7.757, -0.298, 19.477], [-10.832, -0.34, 19.509], [-10.787, -3.271, 19.498], [-10.799, -6.233, 19.479], [-13.86, -0.402, 19.52], [-13.909, -3.267, 19.483], [-13.951, -6.131, 19.517], [-17.03, -3.249, 19.495], [-16.988, -6.174, 19.516], [-9.278, -1.806, 21.427], [-12.367, -1.806, 21.427], [-12.364, -4.719, 21.427], [-12.362, -7.632, 21.427], [-15.456, -1.806, 21.427], [-15.453, -4.719, 21.427], [-15.45, -7.632, 21.427], [-9.275, -4.719, 21.427], [-18.539, -7.632, 21.427], [-7.735, -0.349, 23.477], [-10.823, -0.349, 23.477], [-10.821, -3.262, 23.477], [-10.818, -6.175, 23.477], [-13.912, -0.349, 23.477], [-13.91, -3.262, 23.477], [-13.907, -6.175, 23.477], [-16.999, -3.262, 23.477], [-16.996, -6.175, 23.477]]}, "run_times": ["search of a film's placings with PET-MAD (116 atoms): 111 s on 16 vCPUs (AMD EPYC).", "r²SCAN+rVV10 relaxation of a slab, 5 runs (36 to 116 atoms): 54 to 530 s each on 16 vCPUs (AMD EPYC, Intel Xeon).", "r²SCAN+rVV10 levels of a slab (116 atoms): 66 s on 16 vCPUs (AMD EPYC)."]}